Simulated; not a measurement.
{"fragment": "SiH3SiH2SiH2", "formula": "Si3H7", "covered_by": "CH2CHCH2*, 3 in the cell, or 2.9 a nm²", "face": "δ-Ni₂Si(100)", "about": "Part of a network of reactions for the thermal atomic layer deposition of Ni2Si on itself. The slab was cut from the crystal at rev-vdW-DF2's lattice (a = 5.016, b = 3.715, c = 7.040 Å), and is 6.9 Å thick, with its lowest 44% of atoms held and Ni outermost. In rev-vdW-DF2 it had the lowest surface energy, by only 1 to 3%, of 57 endings of 9 low-index faces that aren't polar, each in its smallest cell, at chemical potentials midway between those of the film's equilibria with its two neighbouring solids. In rev-vdW-DF2's tests of this slab with Cl, CO and an adatom, a finer k-mesh than the energies' moved an energy of adsorption by up to 0.007 eV (0.5%), a wider cell (where the site was the same) by 0.009 eV (0.7%), and more held layers by 0.07 eV (5.0%), where the percentages are of those energies' mean size. The film is taken to be this form of the crystal, though it may grow in another, or be amorphous.", "method": "Plane-wave PAW DFT in our DFT code. rev-vdW-DF2 made the structures and vibrations, from starts that learned potentials proposed, and r²SCAN+rVV10, optB88-vdW and RPBE are single points on those structures. optB88-vdW is close kin to rev-vdW-DF2, so their agreement shows little. RPBE has no dispersion, so it binds large fragments too weakly, to the slab and to each other. A star marks what is adsorbed. Energies are electronic, with no zero-point energy unless they say so. PET-MAD ran with D3 dispersion. The slab is Ni48Si24, with its lowest 32 atoms held, in a cell of 1.05 nm² by 25 Å, with a dipole correction. Its k-mesh is 2×2 shifted for structures and 3×3 for energies, which are extrapolated from a Gaussian smearing of 0.2 eV. Each energy had a search for lower electronic states. rev-vdW-DF2's also tested for a magnet, and the other methods have spin only where it found one. In a bond or a structure the slab's atoms are marked (s) and the layer's (l), and z is from the slab's highest atom under the layer alone. Atoms count as bonded within 1.22 times the sum of their covalent radii plus 0.1 Å, and hollows of different stacking aren't told apart. Wavenumbers are with the slab held still, so by the reduced mass the stretch of a bond to one of its atoms is too low, by up to about half where that atom is much the lighter. The layer is held still too, so the stretch of a heavy atom's bond to one of its light atoms can be several times too low. The layer's copies are spectators, and whatever the equation names is added to them. Every structure has that same count, which stay whole on the slab but are arranged anew, and its energy is taken against the layer alone, as its own search arranged it, which needn't be the lowest way. What is added can squeeze the spectators into the rest of a small cell, which can cost more than on a wide face at this coverage. Only a metal atom that is added, bare or in a complex, may bond to spectators, and not if one of its ligands is their like. Any other bond to one counts as another species, and so as another step. Whether such a layer would form, or last at a process's temperature, isn't tested here.", "the_layer_alone_in_rev-vdW-DF2": {"copies_by_their_bonds": {"C to 1 Ni (×3)": 3}}, "known_errors": ["Against 9 binding energies of H, O and small molecules on Ru, Rh and Ir, derived from measurements, the mean absolute error was 0.33 eV (29% of the mean size) in rev-vdW-DF2, 0.49 (43%) in r²SCAN+rVV10, 0.33 (29%) in optB88-vdW and 0.29 (25%) in RPBE. In rev-vdW-DF2, all of them were too strong. RPBE's error is mostly that of NH₃ and two alkanes, which it binds too weakly or not at all. In rev-vdW-DF2, 7 differences between them of over 0.2 eV (0.61 on average) were 25% off, and 100% had the right sign. So rev-vdW-DF2 missed our pass mark (0.2 eV and 25%, with differences under 50% off and 85% right in sign). Trends between faces are barely tested. No measured case had a halogen, a precursor or a large ligand, or was on Mo or a compound.", "That check is of clean faces. Among spectators only two values were checked, water's binding among O on Ru and CO's barrier to burning among O on Rh (with 0.44 of a layer, against the measured 0.5), and the mean absolute error was 0.18 eV (20% of the mean size) in rev-vdW-DF2, 0.33 (37%) in r²SCAN+rVV10, 0.18 (21%) in optB88-vdW and 0.27 (30%) in RPBE. These are too few for a pass.", "A lower arrangement may exist. A fragment that is no step's reactant has seldom had such a start.", "Of 161 random states and tops on covered faces, a search twice as long from another seed found one lower by over 0.1 eV for 29 (18%), by 1.12 eV at most, and only a higher one for 25. It found one for 1 of the 2 that had none.", "In 14 random cases with no spin in the narrower cells, VASP's r²SCAN+rVV10 gave the saddles' heights over their two ends within 0.008 eV of this program's on average (1.0% of their mean size), and 0.04 eV at worst."], "search": "The learned potential PET-MAD relaxed 64 starts, and then 32 changes to the lowest. Some were set aside, as it bonded to a spectator (9 starts); it broke up (9 starts). Another learned potential relaxed the lowest again. DFT relaxed 4 of the proposed structures.", "reaction": "3 SiH4(g) → SiH3SiH2SiH2* + 2.5 H2(g)", "its_energy_eV": {"covered": {"rev-vdW-DF2": -1.81, "r²SCAN+rVV10": -2.21, "optB88-vdW": -1.52, "RPBE": -0.04, "range": "2.17 eV, 156% of their mean size (0.69 eV without RPBE)", "signs": "agree"}, "clean": {"rev-vdW-DF2": -3.74, "r²SCAN+rVV10": -4.16, "optB88-vdW": -3.29, "RPBE": -2.49}}, "rise_from_the_clean_face_eV": {"rev-vdW-DF2": 1.93, "r²SCAN+rVV10": 1.94, "optB88-vdW": 1.76, "RPBE": 2.45, "range": "0.69 eV, 34% of their mean size (0.18 eV without RPBE)", "signs": "agree"}, "in_rev-vdW-DF2": {"bonded": "Si to 1 Ni and 1 Si; Si to 2 Ni (×2); H to 1 Ni (×3)", "bonded_on_the_clean_face": "Si to 3 Ni and 2 Si; H to 1 Ni (×4); Si to 2 Ni (×2)", "bonds_to_the_slab_Å": {"Si1–Ni(s)": [2.19], "Si1–Si(s)": [2.42], "Si4–Ni(s)": [2.24, 2.4], "H6–Ni(s)": [1.59], "Si7–Ni(s)": [2.25, 2.4], "H9–Ni(s)": [1.55], "H10–Ni(s)": [1.57]}, "own_bonds_Å": {"Si1–H2": 1.5, "Si1–H3": 1.5, "Si1–Si4": 2.82, "Si4–H5": 1.51, "Si4–H6": 1.72, "Si4–Si7": 2.36, "Si7–H8": 1.5, "Si7–H9": 1.77, "Si7–H10": 1.7}, "bader_charge_e": 0.14, "bader_charges_e": {"Si1": 1.39, "Si4": 1.18, "Si7": 1.43}, "work_function_eV": {"the_layer_alone": 4.24, "with_it": 4.3}, "wavenumbers_cm-1": "145 160 180 200 216 285 312 333 392 412 441 463 471 496 570 612 632 646 673 942 945 1051 1119 1508 1579 1688 2058 2075 2101 2135", "to_the_nearest_spectators_Å": ["H2–H(l) 1.85", "Si1–H(l) 2.72", "Si7–H(l) 2.92"], "structure_Å": "Si1 0.00 0.00 1.52; H2 -1.09 0.68 2.28; H3 0.47 -1.09 2.44; Si4 1.61 2.31 1.59; H5 2.23 1.96 2.92; H6 2.94 3.28 1.08; Si7 -0.07 3.97 1.54; H8 -0.49 4.63 2.82; H9 -1.58 3.07 1.37; H10 0.83 5.30 0.97; Si(s) -0.46 -0.83 -0.70; Ni(s) 1.17 0.91 -0.10; Ni(s) 2.89 2.72 -0.40; Ni(s) 0.24 5.21 -0.49; Ni(s) -1.47 3.42 -0.13; H(l) -2.73 0.58 1.42; H(l) 2.53 -0.68 2.23; H(l) -2.74 5.07 1.98"}, "run_times": ["a search for a fragment's layers with the learned potential PET-MAD (152 atoms): 7,235 s on 16 vCPUs (AMD EPYC).", "anneals by molecular dynamics, and relaxations with a learned potential, and not DFT (96 atoms): 108 s on one shared H100.", "relaxations with a learned potential, and not DFT, 2 runs (96 to 106 atoms): 1 to 2 s each on one shared H100.", "rev-vdW-DF2 relaxation of a slab in our DFT code, 9 runs (96 to 106 atoms): 128 to 387 s each on 16 vCPUs (AMD EPYC, Intel Xeon).", "rev-vdW-DF2 single point on a slab in our DFT code, with a search for lower electronic states, 3 runs (96 to 106 atoms): 38 to 431 s each on 16 vCPUs (AMD EPYC).", "a search for a fragment's poses with the learned potential PET-MAD (82 atoms): 489 s on 16 vCPUs (AMD EPYC).", "a search for a fragment's poses among spectators with the learned potential PET-MAD (106 atoms): 613 s on 16 vCPUs (AMD EPYC).", "r²SCAN+rVV10 single point on a slab in our DFT code, with a search for lower electronic states, 2 runs (96 to 106 atoms): 183 to 226 s each on 16 vCPUs (AMD EPYC, Intel Xeon).", "optB88-vdW single point on a slab in our DFT code, with a search for lower electronic states, 2 runs (96 to 106 atoms): 45 to 65 s each on 16 vCPUs (AMD EPYC).", "RPBE single point on a slab in our DFT code, with a search for lower electronic states, 2 runs (96 to 106 atoms): 38 to 63 s each on 16 vCPUs (AMD EPYC).", "rev-vdW-DF2 force constants of an adsorbate by finite differences in our DFT code, 2 runs (106 atoms): 506 to 508 s each on 16 vCPUs (AMD EPYC, Intel Xeon)."]}